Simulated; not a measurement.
{"formula": "C4H12F6N10Si", "space_group": "P-1", "property": "spin–orbit splittings at the band edges", "method": {"name": "r²SCAN with spin–orbit coupling", "program": "dft", "known_error": "In our tests on 11 semiconductors with no atom heavier than tellurium, r²SCAN's split-off energies were typically 5% under the measured ones (in Carrier and Wei, arXiv:cond-mat/0403409), while its gaps are usually too narrow, and its spin splittings have had only one test against measurement (Sakano et al., arXiv:1205.3005)."}, "notes": ["The bands, and so the gap, were made self-consistent with spin–orbit coupling, with no atom moved.", "The crystal has an inversion, which with time reversal keeps every level twofold, so no band's spins are split.", "Coordinates of k are in the reciprocal axes of the conventional cell.", "The remaining notes are on the crystal's structure and ground state.", "In a crystal of molecules, the gap in r²SCAN+rVV10 was typically 35 to 45% narrower than by G₀W₀ in our tests."], "structure": {"cell": {"a": 6.086, "b": 7.372, "c": 7.385, "alpha": 97.72, "beta": 106.95, "gamma": 110.67}, "sites": [["Si", "1a", 0, 0, 0], ["C", "2i", 0.1478, 0.7795, 0.4989], ["C", "2i", 0.2475, 0.4075, 0.6925], ["N", "2i", 0.0925, 0.4675, 0.7529], ["N", "2i", 0.0977, 0.2478, 0.5351], ["N", "2i", 0.159, 0.6457, 0.3696], ["N", "2i", 0.342, 0.9335, 0.6418], ["N", "2i", 0.4966, 0.484, 0.768], ["H", "2i", 0.1344, 0.5935, 0.8552], ["H", "2i", 0.1538, 0.1735, 0.4431], ["H", "2i", 0.31, -0.008, 0.7591], ["H", "2i", 0.4038, 0.575, 0.2929], ["H", "2i", 0.408, 0.3828, 0.1273], ["H", "2i", 0.4839, 0.0652, 0.3278], ["F", "2i", 0.0381, 0.7865, 0.9452], ["F", "2i", 0.1607, 0.0368, 0.2425], ["F", "2i", 0.2743, 0.1317, 0.9721]], "relaxed_in": "r²SCAN+rVV10", "starting_structure": "a calculated one from the Materials Project"}, "values": {"r²SCAN_gap_without_the_coupling_eV": 4.51, "r²SCAN_gap_with_the_coupling_eV": 4.5, "valence_top_at": "zone-boundary point k = (−0.5, 0.5, 0.5)", "conduction_bottom_at": "zone-boundary point k = (−0.5, 0.5, 0.5)", "valence_spin_splitting_meV": 0, "valence_spin_splitting_coefficient_α_eV_Å": 0, "conduction_spin_splitting_meV": 0, "conduction_spin_splitting_coefficient_α_eV_Å": 0}, "ground_state": {"method": "r²SCAN+rVV10", "program": "dft", "energy_above_hull_meV_per_atom": 79, "magnetic_order": "none"}, "notes_on_the_results": {"notes": ["Without the coupling, neither edge is a threefold level that lies clear of the other bands, so no split-off energy is given."]}, "run_times": {"this_property": ["r²SCAN single point, 2 runs (33 atoms): 5 s (36 k-points) and 12 s (150 k-points) on 16 vCPUs (AMD EPYC).", "r²SCAN single point with band energies, 3 runs (33 atoms, 36 k-points): from 9 s (bands at 45 k-points) to 15 s (bands at 38 k-points) on 16 vCPUs, summing to 34 s.", "r²SCAN+SOC single point with band energies (33 atoms, 36 k-points, with a search for the band edges over many further k-points): 28 s on 16 vCPUs (AMD EPYC).", "Together these used 21 vCPU-minutes."]}}